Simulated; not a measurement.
{"formula": "LaMgAuP2", "space_group": "P3m1", "property": "Mössbauer parameters", "of": {"nucleus": "197Au"}, "method": {"name": "r²SCAN", "program": "dft", "known_error": "Those of linear gold(I) were 11 to 38% too small, and those of square-planar gold(III) up to 1.9 mm/s off, most of all where the measured one is near zero."}, "notes": ["Spin–orbit coupling is left out, which can move the gradients at and beside Au. In our tests it moved some heavy elements' by next to nothing, and Bi's in Bi₂Se₃ by over half."], "values": {"sites": {"Au": {"isomer_shift_mm_per_s": null, "quadrupole_splitting_mm_per_s": 1.47, "Vzz_1e21_V_per_m2": 13.9, "asymmetry": 0, "Vzz_axis": "along c (towards a neighbouring P)"}}}, "structure": {"cell": {"a": 4.243, "c": 6.985}, "sites": [["La", "1a", 0, 0, 0], ["Mg", "1b", "1/3", "2/3", 0.4005], ["Au", "1c", "2/3", "1/3", 0.664], ["P", "1b", "1/3", "2/3", 0.7658], ["P", "1c", "2/3", "1/3", 0.2674]], "relaxed_in": "r²SCAN", "starting_structure": "a calculated one, made by putting other elements into a structure from the Materials Project or the Crystallography Open Database and relaxing it with the learned potential PET-OMat"}, "ground_state": {"method": "r²SCAN", "program": "dft", "energy_above_hull_meV_per_atom": 0, "magnetic_order": "none"}, "notes_on_the_results": {"notes": ["The parameters are for atoms at rest. Velocities are for the γ ray of 77.3 keV. The splitting has the sign of eQVzz, for the ground level's tabulated quadrupole moment Q of +547 mb (Stone, IAEA, INDC(NDS)-0833, 2021).", "At Au the isomer shift comes out as +0.62 mm/s.", "By Löwdin's projections in the DFT code, Au's d orbitals hold 9.67 electrons, and dxy + dx²−y² − (dxz + dyz)/2 − dz² is 0.00, with z along the axis of Vzz. These counts move charge from anions to cations, so they compare only between sites with like neighbours, and to about 0.03 electron. A positive imbalance makes Vzz more positive, but uneven p orbitals, which aren't counted, often outweigh it.", "The isomer shift is against a source in Pt, from the density at the nucleus by a straight line that is fitted to the measured shifts of 12 sites. It misses those by nearly a fifth of their range, so the shift isn't given as a value.", "The remaining notes are on the crystal's structure and ground state.", "At its size, the gap in r²SCAN is typically 20 to 40% too narrow, by our tests, and can be under half the real one."]}, "run_times": {"this_property": ["r²SCAN single point with electric field gradients (5 atoms, 450 k-points): 17 s on 4 vCPUs (Intel Xeon).", "r²SCAN single point (5 atoms, 450 k-points): 10 s on 4 vCPUs (AMD EPYC).", "Together these used 1.8 vCPU-minutes."]}}